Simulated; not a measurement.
{"formula": "Sr2In2O5", "space_group": "C2/m", "property": "point defect", "of": {"defect": "Sn on In's site"}, "method": {"name": "r²SCAN supercell at one k-point, searched from several starting structures in PBEsol, corrected for its size, and set against HSE06's band edges", "program": "VASP 6.6.1, with our DFT code for the band edges and the permittivity, and pydefect 0.10.1 for the correction"}, "notes": ["Charges from +1 to −1 were calculated, in a supercell of 72 atoms whose images lie 10.6 Å apart. There, at one mean-value k-point, away from Γ, VASP relaxed eleven defect structures with PBEsol, and then, with r²SCAN, the best at each charge that the defect held. A relaxation stops, often at its first step in the second functional, once it is predicted to gain under 4 meV more in the first or 8 meV in the second, and that gain is counted. One that runs out of steps may have up to 50 meV left. The size correction (after Kumagai and Oba) uses a static permittivity of 10.8 to 18.6 by axis.", "The remaining notes are on the crystal's structure and ground state.", "The gap of an oxide of Zn, Cd, In or tetravalent Sn in r²SCAN is often half the real one."], "caution": "Some of these results are doubtful; see the notes after them.", "values": {"host_band_gap_eV": 3.03, "stable_charges": [1, 0], "transition_levels": [{"charges": "+1/0", "above_valence_band_eV": 3.01, "below_conduction_band_eV": 0.02, "kind": "shallow donor"}], "formation_energy_with_fermi_level_at_valence_band_top_eV": {"+1": -2.15, "0": 0.86}, "formation_energy_with_fermi_level_in_mid_gap_eV": -0.63, "growth_for_these_energies": {"favours_the_defect": "most", "chemical_potentials_from_elements_at_0_K_eV": {"Sn": -0.1, "In": 0.0}, "in_equilibrium_with": ["the phases into which the crystal would decompose, in its place", "elemental In", "solid SrO from the Materials Project", "solid SrIn₂O₄ from the Materials Project", "solid Sr₂SnO₄ from the Materials Project"]}}, "structure": {"cell": {"a": 11.621, "b": 4.124, "c": 6.694, "beta": 123.84}, "sites": [["Sr", "4i", 0.3756, 0, 0.7252], ["In", "4i", 0.1117, 0, 0.8079], ["O", "2a", 0, 0, 0], ["O", "4i", 0.122, 0, 0.4998], ["O", "4i", 0.3497, 0, 0.0836]], "relaxed_in": "r²SCAN", "starting_structure": "a calculated one from the Alexandria database"}, "ground_state": {"method": "r²SCAN", "program": "our DFT code", "energy_above_hull_meV_per_atom": 87, "magnetic_order": "none"}, "notes_on_the_results": {"notes": ["Aligned by the mean electrostatic potential, HSE06's valence-band top lies 0.64 eV below r²SCAN's, and its conduction-band bottom 0.17 eV above r²SCAN's, whose gap is 2.22 eV with the supercell's settings. Unless it is said below, a deep level stays put while those edges move, so its depth changes by that edge's shift.", "The level (+1/0) is shallow: no deeper state of its electron was found by a search that began in PBEsol, and a hydrogen-like model with a calculated band mass of 0.3 free-electron masses binds it by roughly 0.022 eV.", "At a charge of +1, it has 6 O at 2.05 to 2.22 Å, where In had 6 O at 2.13 to 2.32 Å.", "These energies put the crystal 87 meV per atom above its competing phases of other formulas, so it is taken as level with them, which narrows the chemical potentials' range or fixes them.", "At a charge of −1 the extra electrons spread widely from each of the search's usual starting structures that settled in PBEsol, whose conduction band lies too low. So four distorted starting structures were relaxed again at a k-point where that band lies 0.81 eV higher. The lowest structure that kept those electrons localised was relaxed in r²SCAN at the usual k-point, and kept them there too.", "With the Fermi level at the valence-band top, the formation energy is 4.92 eV at a charge of −1. By these runs that charge is never stable, and in a larger cell the defect may not keep it.", "O₂ is taken as no richer than at 1000 K and 1 bar, and all else is at 0 K. With the Fermi level less than 2.15 eV above the valence-band top its energy is below zero, so it would form until it had pushed the Fermi level back. No growth is in equilibrium with so unstable a crystal. Its own atoms' chemical potentials are on average 0.09 eV higher than those that are used, and one element's may be many times that, which would shift the formation energies, but not the levels.", "Only the nearest neighbours are listed, so longer bonds may be left out. HSE06 often makes so wide a gap too narrow, by a few tenths of an eV or, in the widest, by over 2 eV, so levels may lie further from one edge or both than is given, and one just inside the true gap may be missed. The edges' error also passes into the formation energies of charged states, and of those with a shallow or localised carrier.", "The remaining notes are on the crystal's structure and ground state.", "Another structure of this formula, a measured one (COD 2002271) in space group Ima2, lies 41 meV per atom below the crystal."], "on_the_method": {"known_error": "Twenty donors' levels were 0.15 eV from measured ones on average, but the seven deeper than 0.1 eV were 0.4 off and the worst 1.4; formation energies were 0.5 eV off for Schottky and Frenkel pairs, nearly all in halides, and a like calculation of neutral oxygen vacancies was 0.8 eV off."}}, "run_times": {"this_property": ["Our DFT code, r²SCAN single point (9 atoms, 72 k-points): 4 s on 4 vCPUs (AMD EPYC).", "Our DFT code, HSE06 single point with band energies (9 atoms, 72 k-points, bands at 3 k-points): 80 s on 16 vCPUs (Intel Xeon).", "Our DFT code, r²SCAN single point with band energies (9 atoms, 135 k-points, bands at 4 k-points): 4 s on 4 vCPUs (AMD EPYC).", "Our DFT code, r²SCAN DFPT Γ-point phonons, permittivity and Born charges with their ground state (9 atoms, 120 k-points, further k-points of its own for the field's response): 32 s on 16 vCPUs (AMD EPYC).", "pydefect, finite-size charge corrections, 14 runs: 2 to 3 s each on 4 vCPUs (AMD EPYC), summing to 32 s.", "Its runs, timed or not, include those on the perfect crystal, and any on an element, but not those behind its hull of competing phases."]}}